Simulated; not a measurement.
{"formula": "Ni6Ga2B", "space_group": "Fm-3m", "property": "Bader charges", "method": {"name": "r²SCAN, with Bader's analysis of the density", "program": "our DFT code", "known_error": "In our tests on over 100 crystals, our DFT code's and VASP's mean charges of an element differed by 0.01 e in the median, and by about 0.3 e at most, in perchlorates, where our DFT code's match a calculation with all the electrons."}, "notes": ["A Bader charge is not an oxidation state: in a salt it's usually smaller, and in an alloy it also counts how the atoms share the space.", "Our own script averages the atoms' charges, and gives any maximum of the density on a bond between two like atoms of a non-metal or metalloid to those atoms.", "Electrons between the atoms, as in an electride, count as an atom's unless the density has a maximum there."], "structure": {"cell": {"a": 7.282}, "sites": [["Ni", "24e", 0.2596, 0, 0], ["Ga", "8c", 0.25, 0.25, 0.25], ["B", "4a", 0, 0, 0]], "relaxed_in": "r²SCAN", "starting_structure": "a calculated one from the Alexandria database"}, "values": {"mean_charges_e": {"Ni": -0.13, "Ga": 0.48, "B": -0.17}, "mean_basin_volumes_Å3": {"Ni": 11.1, "Ga": 11.8, "B": 6.3}}, "ground_state": {"method": "r²SCAN", "program": "our DFT code", "energy_above_hull_meV_per_atom": 21, "magnetic_order": "none"}, "run_times": {"this_property": ["Our DFT code, r²SCAN single point with Bader charges (9 atoms, 1,024 k-points): 28 s on 4 vCPUs (AMD EPYC)."]}}